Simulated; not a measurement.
{"material": "amorphous C₅₀H₅₀ at 2.273 g/cm³", "nominal_atomic_percent": {"C": 50.0, "H": 50.0}, "how_its_cells_were_made": "Learned potentials (NEPs) cooled 6 melts of about 152 atoms (starting temperature 4000 K) at 8.8 K/ps, at the stated density. Of several coolings of each, the amorphous one of lowest energy was annealed by the learned potential PET-MAD. The amorphous ones were 6 from NEP89. VASP, in r²SCAN+rVV10 without spin, then relaxed each glass's atoms at 0 K. Springs hindered gas molecules from forming while it was hot. The density is an input. So fast a quench leaves far more dangling bonds than a real film has, and the composition may really crystallise or unmix.", "cell": "Number 1 of 6. One cell's values scatter about the glass's.", "atoms_in_the_cell": {"C": 76, "H": 76}, "structure": {"method": "A learned potential's quench, last relaxed in r²SCAN+rVV10 by our DFT code.", "cubic_cell_side_angstrom": 8.975, "positions_angstrom": {"C": [[1.34, 3.18, 8.21], [4.19, 1.06, 4.62], [5.94, 8.45, 4.82], [7.28, 6.6, 5.11], [5.92, 5.58, 7.1], [8.97, 1.07, 4.21], [4.97, 4.47, 7.46], [3.28, 3.91, 1.31], [0.26, 3.46, 5.93], [2.72, 3.04, 8.02], [0.85, 2.83, 0.57], [5.62, 4.39, 1.05], [5.5, 0.82, 5.3], [6.51, 0.33, 8.82], [1.25, 1.37, 4.61], [8.25, 1.84, 3.21], [7.53, 8.46, 0.55], [2.29, 1.15, 2.15], [8.82, 6.47, 6.98], [1.93, 8.27, 0.42], [4.41, 4.68, 1.87], [6.88, 1.32, 3.27], [2.33, 6.93, 7.21], [6.51, 1.69, 4.68], [8.16, 3.33, 3.22], [8.6, 8.63, 4.58], [3.71, 7.73, 5.41], [3.17, 7.51, 0.6], [8.12, 1.29, 7.32], [6.53, 5.55, 0.96], [1.31, 6.28, 2.48], [4.62, 4.61, 3.38], [3.75, 3.1, 0.13], [0.41, 6.5, 1.32], [0.41, 5.44, 3.33], [1.53, 7.02, 4.81], [0.82, 7.31, 0.08], [3.25, 5.34, 5.44], [5.93, 6.12, 5.68], [4.92, 3.38, 4.09], [3.37, 5.16, 3.97], [0.49, 3.99, 2.91], [1.34, 0.36, 1.34], [0.29, 3.3, 7.35], [3.25, 0.04, 5.14], [0.89, 8.24, 5.33], [6.84, 0.55, 7.37], [5.04, 7.87, 2.12], [0.01, 5.13, 0.9], [7.37, 3.97, 4.32], [5.53, 1.07, 6.78], [1.89, 0.32, 5.19], [3.33, 6.65, 8.31], [7.1, 8.21, 6.76], [3.82, 2.52, 4.53], [8.46, 5.84, 5.65], [6.2, 3.14, 4.72], [7.76, 5.14, 0.17], [2.71, 6.71, 5.75], [0.22, 0.66, 8.17], [7.31, 8.1, 5.29], [5.18, 8.65, 8.73], [0.68, 5.83, 4.75], [8.11, 4.38, 5.58], [0.54, 3.91, 1.39], [4.46, 0.39, 7.64], [8.69, 8.23, 8.59], [1.83, 7.37, 3.35], [5.93, 1.77, 2.24], [0.5, 1.35, 0.53], [8.16, 7.54, 7.42], [5.06, 7.27, 5.09], [7.98, 2.68, 7.76], [1.07, 6.36, 7.81], [5.14, 3.7, 8.74], [4.34, 8.4, 0.92]], "H": [[8.48, 1.36, 0.94], [3.95, 4.81, 7.49], [5.3, 0.99, 1.87], [5.45, 7.67, 8.36], [6.98, 4.85, 3.84], [2.56, 4.57, 3.59], [3.05, 2.64, 3.78], [7.09, 7.5, 0.75], [5.44, 5.31, 3.5], [1.23, 3.66, 5.51], [5.84, 6.34, 7.84], [2.19, 8.0, 7.21], [8.71, 1.6, 2.27], [5.81, 2.87, 8.57], [3.29, 6.12, 3.51], [4.02, 2.1, 0.49], [6.43, 1.32, 0.24], [7.39, 4.2, 6.33], [1.3, 8.28, 3.17], [1.11, 0.63, 7.56], [7.53, 4.2, 8.72], [7.2, 6.47, 4.03], [1.29, 5.07, 5.17], [7.87, 5.85, 8.35], [2.67, 4.57, 5.95], [3.72, 1.09, 7.99], [5.09, 6.8, 2.15], [2.52, 4.59, 0.94], [6.21, 3.68, 1.58], [8.94, 2.53, 5.49], [7.03, 0.26, 3.14], [0.64, 8.17, 6.36], [2.79, 3.32, 2.06], [3.05, 2.74, 7.04], [7.83, 8.85, 1.51], [1.32, 3.5, 3.39], [6.17, 7.69, 6.89], [1.73, 1.92, 2.63], [6.47, 2.19, 1.42], [8.51, 1.24, 6.32], [2.18, 8.87, 8.53], [6.01, 6.38, 0.51], [5.26, 2.55, 2.63], [4.38, 0.8, 3.59], [3.18, 5.62, 8.62], [6.8, 5.87, 1.96], [3.9, 8.65, 7.08], [8.56, 8.06, 3.63], [1.26, 5.33, 8.12], [2.85, 7.64, 3.15], [3.92, 0.37, 1.19], [4.91, 3.73, 6.67], [8.38, 5.77, 3.09], [6.05, 8.22, 2.21], [1.67, 2.32, 4.45], [5.43, 2.14, 6.94], [7.57, 3.53, 2.34], [7.4, 1.58, 5.27], [6.9, 5.21, 7.27], [6.06, 3.32, 5.78], [3.39, 2.87, 5.48], [4.31, 6.73, 7.91], [8.51, 7.0, 1.75], [4.16, 5.71, 1.7], [2.81, 0.56, 2.88], [0.62, 8.86, 2.0], [2.11, 5.66, 2.14], [5.92, 8.52, 3.78], [5.69, 5.25, 5.11], [4.93, 6.83, 4.1], [3.0, 1.63, 1.51], [4.2, 5.26, 5.87], [7.81, 2.67, 8.83], [3.06, 6.82, 1.42], [4.46, 8.17, 2.98], [7.1, 3.11, 7.3]]}}, "density": {"method": "It's an input.", "g_per_cm3": 2.27}, "pressure": {"method": "The static pressure at that density, in r²SCAN+rVV10 by our DFT code.", "known_error": "It was within 1.5 GPa of VASP's in 19 films. It depends on the quench, and isn't a prediction of a deposited film's stress.", "caution": "Some of these results are doubtful; see the notes after them.", "gpa": 32.7, "notes_on_the_results": {"caution": ["At this density the quenched network is strongly compressed, so the values below aren't those of a film that is free of stress."]}}, "thermal_conductivity": {"method": "Calculated by the harmonic theory of Allen and Feldman, in r²SCAN+rVV10 without spin, by our plane-wave PAW DFT code. That relaxed the cell's atoms again at its volume, to 0.003 eV/Å, and found its force constants by perturbation theory, at 500 eV and the k-point (¼, ¼, ¼). They were interpolated to 4×4×4 wavevectors. The long-ranged forces of the Born charges are left out in this cell, where the filled and empty levels at that k-point, which may be a defect's, lie within 0.5 eV, and the levels there are smeared by 0.05 eV. A mode's diffusivity sums its couplings to the others by the heat flux, and we gave that sum's delta function a Gaussian's standard deviation of 2.7 meV, which is four spacings of the lower half of the modes. The modes have Bose–Einstein statistics, and the structure is frozen at every temperature. Anharmonicity, the long free paths of sound waves, any electrons' heat and a film's interfaces are left out.", "known_error": "It failed its check, and can read far too low. For 17 films of silicon nitride, silicon and carbon at room temperature, it gave a median 0.7 of the measured value, and 0.4 to 1.0 for eight in ten. It told them apart no better than one constant does. Hydrogenated silicon came out at a third of the measured value, and a bulk diamond-like carbon at under a tenth. Three carbon films read 0.8 to 1.5 at room temperature, and 0.4 to 0.9 at 100 K.", "cautions": ["Some of these results are doubtful; see the notes after them."], "at_300_k_w_per_m_k": 1.39, "along_x_y_and_z_at_300_k_w_per_m_k": [1.56, 1.37, 1.26], "by_temperature_w_per_m_k": {"100 K": 0.402, "150 K": 0.703, "200 K": 0.971, "250 K": 1.2, "300 K": 1.39, "400 K": 1.7, "500 K": 1.93, "600 K": 2.09}, "notes_on_the_results": {"cautions": ["In this cell, halving or doubling the Gaussian changes the value at 100 K by 28%."]}}, "run_times": ["r²SCAN+rVV10 relaxation, perturbation theory and Allen–Feldman sums in our DFT code (152 atoms): 482 s on 16 vCPUs (AMD EPYC)."]}